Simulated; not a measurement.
{"formula": "C6H8N2O6", "space_group": "P-1", "property": "refractive index and optical absorption", "method": {"name": "r²SCAN+rVV10 by independent particles, moved to HSE06's gap, without excitons, local fields, phonons or spin–orbit coupling", "program": "dft", "known_error": "In our tests on three crystals of molecules or rare-gas atoms the refractive index was 6 to 9% too high, partly because their relaxed cells are denser than the measured ones."}, "notes": ["Local fields, which are strong in a molecule or a molecular ion, would lower the index most along its bonds, and can halve the birefringence, though they hardly changed a carbonate's.", "The onsets rest on HSE06's gap, which is too narrow in such crystals, and leave out excitons, which lower a real edge and so take back much of that error, or reverse it. In our two tests, that gap lay 0.3 and 0.4 eV above the measured edge of absorption.", "Coordinates of k are in the reciprocal axes of the conventional cell.", "The remaining notes are on the crystal's structure and ground state.", "In a crystal of molecules, the gap in r²SCAN+rVV10 was typically 35 to 45% narrower than by G₀W₀ in our tests."], "values": {"refractive_index_at_long_wavelengths": 1.68, "electronic_permittivity": 2.81, "refractive_index_at_589_nm": 1.71, "refractive_index_at_589_nm_by_polarisation": {"at 26° from c": 1.44, "nearly perpendicular to the ac plane": 1.82, "at 31° from a": 1.83}, "birefringence_at_long_wavelengths": 0.355, "birefringence_at_589_nm": 0.386, "abbe_number": 30, "onset_of_direct_absorption_at_1_per_μm_eV": 4.42, "onset_above_band_gap_eV": 0.19, "onset_of_direct_absorption_at_10_per_μm_eV": 5.05, "direct_absorption_at_589_nm_per_μm": 0, "efficiency_of_an_ideal_solar_cell_0.5_μm_thick_by_direct_absorption_percent": 0.0}, "structure": {"cell": {"a": 6.276, "b": 7.268, "c": 9.712, "alpha": 100.7, "beta": 95.54, "gamma": 112.83}, "sites": [["C", "2i", 0.0363, 0.0397, 0.1871], ["C", "2i", 0.2041, 0.1303, 0.8754], ["C", "2i", 0.2116, -0.0035, 0.2528], ["C", "2i", 0.2865, 0.3779, 0.2323], ["C", "2i", 0.3724, 0.868, 0.6165], ["C", "2i", 0.4267, 0.1622, 0.3089], ["H", "2i", 0.0545, 0.7196, 0.5042], ["H", "2i", 0.1435, 0.7081, 0.9308], ["H", "2i", 0.2076, 0.1766, 0.5743], ["H", "2i", 0.1813, 0.8418, 0.2594], ["H", "2i", 0.2271, 0.5313, 0.9408], ["H", "2i", 0.2843, 0.4155, 0.6025], ["H", "2i", 0.3191, 0.5323, 0.2222], ["H", "2i", 0.5204, 0.1879, 0.9719], ["O", "2i", 0.1698, 0.2812, 0.5419], ["O", "2i", 0.2011, 0.6974, 0.5451], ["O", "2i", 0.2505, 0.306, 0.8643], ["O", "2i", 0.2421, 0.6661, 0.9918], ["O", "2i", 0.3472, 0.0694, 0.9386], ["O", "2i", 0.3797, 0.0414, 0.6275], ["N", "2i", 0.0731, 0.2299, 0.176], ["N", "2i", 0.4646, 0.3526, 0.299]], "relaxed_in": "r²SCAN+rVV10", "starting_structure": "a measured one from the Crystallography Open Database"}, "ground_state": {"method": "r²SCAN+rVV10", "program": "dft", "energy_above_hull_meV_per_atom": 162, "magnetic_order": "none"}, "notes_on_the_results": {"notes": ["Every transition is moved up by 1.24 eV, which makes the least direct gap 4.27 eV, as in HSE06. The band gap in HSE06 is 4.22 eV, and without phonons nothing is absorbed between the two.", "The transition across r²SCAN+rVV10's least direct gap, at a point near k = (−0.48, 0.32, 0.45), is forbidden or nearly so: its Kane energy 2|p|²/m is under 0.01 eV. The first transition at that point whose mean Kane energy is 1 eV or more lies 1.16 eV higher.", "Some polarisation reaches 1 per μm at 4.34 eV, and at 4.67 eV all of them do, a spread of 0.33 eV. The first polarisation lies at 10° from a and the last nearly perpendicular to the ac plane, 89° apart.", "Up to 11 eV, the mean ε₂, smoothed by 0.1 eV, has 5 peaks, of which the lowest in energy and the most prominent are 2.2 at 5.5 eV, 2.9 at 6.6 eV, 2.0 at 7.4 eV and 1.4 at 10.1 eV.", "The remaining notes are on the crystal's structure and ground state.", "Its volume ends 9% smaller and its cell's c ends 9% shorter than in the measured structure from which it began. The calculation leaves out thermal and zero-point expansion."]}, "run_times": {"this_property": ["HSE06 single point with band energies (44 atoms, 24 k-points, bands at 6 k-points): 21 s on 16 vCPUs (AMD EPYC).", "r²SCAN+rVV10 single point with independent-particle optics (44 atoms, 60 k-points, 179 bands, k·p interpolation between the k-points): 39 s on 16 vCPUs (AMD EPYC).", "r²SCAN+rVV10 single point with independent-particle optics (44 atoms, 60 k-points, 1 k-point for the optics, 60 empty bands): 27 s on 16 vCPUs (AMD EPYC).", "Together these used 23 vCPU-minutes."]}}